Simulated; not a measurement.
{"material": "amorphous Zr₀.₇Al₀.₃O₁.₃₅N₀.₃₄ on GaN", "family": "amorphous insulators on GaN and silicon carbide", "design": {"channel": "GaN", "host": "Zr", "guest": "Al", "share": 0.3, "nitrogen": 0.2}, "what": "band alignment of amorphous Zr₀.₇Al₀.₃O₁.₃₅N₀.₃₄ on GaN(0001)", "method": "The line-up is the mean of 10 stacks in r²SCAN, and the insulator's edges are the median of 6 vibrating cells in dielectric-dependent PBE0. All were quenched with the learned potential PET-MAD. The channel's edges are HSE06's, with spin–orbit coupling. The code is our DFT code, but for the channel's lattice and spin–orbit shift and the permittivity, which are VASP's. The interfaces are abrupt, with no interlayer. A stack has a gap if r²SCAN gives it over 0.3 eV at its one k-point. The others are averaged in, and the barriers are unsound if they are the majority. The optical permittivity is from r²SCAN in VASP.", "check_against_measurements": {"summary": "Barriers for holes were compared with 18 photoemission values from three groups, mostly of simple oxides on GaN. A change of insulator within one group's values was 0.63 eV off, against 1.03 eV for predicting no change, but among the metal oxides alone it was hardly better than predicting no change. Barriers for electrons failed the same check (1.6 eV off, no better than no change), and oxynitrides, the interface's own dipole and the other properties are unchecked.", "properties": {"barrier for holes": {"bar": "missed, with an error in a change of 0.63 eV, where 0.5 was allowed and predicting no change gives 1.03", "least_change_taken_as_resolved": "0.65 eV"}}, "failed": {"barrier for electrons": "an error in a change of 1.63 eV, against a bar of 0.50 and 1.60 for predicting no change"}}, "known_limit": "Against 12 measured cases on GaN and SiC, ten of this method's conduction edges were within about 0.8 eV, as often high as low. MgO's was about 3 eV too low, and that of an oxide of Al and Ti 1.5 eV too high. So a change in the barrier for electrons between insulators was no better than predicting none.", "caveats": ["By our own rule, a cell is partly crystallised if its cations' strongest Bragg peak is over half a perfect crystal's. Glassy ones have 0.15 to 0.4 of it, and some lie between.", "The hybrid's gaps of these glasses can miss those of real films by about 2 eV either way. Silica's is 9.9 eV against a measured 8.9 (Afanas'ev and Stesmans, 2000), and MgO's barriers on GaN are 2.3 eV for holes and 0.1 for electrons, against a measured 1.2 and 2.8 (Supardan and colleagues, 2019)."], "against_photoemission": "This very pair wasn't compared. In the check's ZrO₂ on GaN, the insulator's conduction edge over the channel's valence edge is 0.32 eV below one group's measured value, and the barrier for holes is 0.75 eV above one group's measured value. Nitrogen moves the valence edge, and this design may miss by another amount.", "percent_of_stacks_with_a_gap": 100.0, "channel_gap_ev": 3.154, "values": {"electron_barrier_ev": 1.113, "hole_barrier_ev": 0.216, "insulator_gap_ev": 4.483, "density_g_cm3": 4.808, "optical_permittivity": 4.644}, "standard_errors_of_sampling": {"electron_barrier_ev": 0.091, "hole_barrier_ev": 0.101, "insulator_gap_ev": 0.058, "density_g_cm3": 0.036, "optical_permittivity": 0.048}, "partly_crystallised_but_counted_with_the_rest": {"stacks": "0 of 10", "cells_of_the_glass": "0 of 6"}, "definitions": "The barrier for holes is the channel's valence edge less the insulator's, and that for electrons is the insulator's conduction edge less the channel's. By our own rule, the glass's valence edge passes over one filled level for every 20 anions, which in oxides usually puts it 0.2 to 0.7 eV under the highest, and with nitrogen can put it further. Its conduction edge passes over up to as many empty levels that are spread over fewer than ten atoms.", "run_times": ["r²SCAN and HSE06 on the channel's crystal in our DFT code (4 atoms): 11 s on 16 vCPUs (Intel Xeon).", "melt, quench and vibrations of the glass with PET-MAD, 6 runs (107 atoms): 2,417 to 2,640 s each on 4 vCPUs (AMD EPYC).", "r²SCAN relaxation of the glass in our DFT code, 6 runs (107 atoms): 113 to 660 s each on 16 vCPUs (AMD EPYC, Intel Xeon).", "levels of the glass in our DFT code, once with HSE06 and twice with dielectric-dependent PBE0, 6 runs (107 atoms): 195 to 396 s each on 16 vCPUs (AMD EPYC).", "melt and quench of the insulator on the channel with PET-MAD, 10 runs (291 atoms): 698 to 1,657 s each on 16 vCPUs (AMD EPYC, Intel Xeon).", "r²SCAN relaxation of the stack in our DFT code, 10 runs (381 atoms): 311 to 2,048 s each on 16 vCPUs (AMD EPYC, Intel Xeon)."]}